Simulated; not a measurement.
{"formula": "Na3TeCl7", "space_group": "Cm", "property": "relaxed structure and formation energy", "method": {"name": "r²SCAN+rVV10", "program": "dft"}, "notes": ["A learned potential took the relaxation's first steps, and DFT finished it. No distortion of lower symmetry was looked for, except any that an order of spins or orbitals brings, so the crystal may be unstable against one.", "The values with spin–orbit coupling rest on a further run, with no atom moved. All the others leave it out.", "The hull is built from a list of measured and predicted phases of these elements, in the same method. Most of those were relaxed by a learned potential and then loosely by DFT, which in a few left the potential's cell as it was.", "A label such as Na1 counts that element's sites, in the structure's order.", "The formation energy is relative to bcc Na, trigonal Te and Cl₂ molecules.", "The gap of a halide in r²SCAN+rVV10 is typically 25 to 35% too narrow, by our tests.", "With spin–orbit coupling a gap in r²SCAN+rVV10 is usually too narrow, so it needn't be nearer the real one than the gap without."], "caution": "Some of these results are doubtful; see the notes after them.", "structure": {"cell": {"a": 9.919, "b": 9.679, "c": 6.362, "beta": 100.92}, "sites": [["Na", "2a", 0, 0, 0], ["Na", "4b", 0.2051, 0.241, 0.539], ["Te", "2a", 0.6146, 0, -0.0309], ["Cl", "2a", 0.115, 0, 0.4075], ["Cl", "2a", 0.4753, 0, 0.2442], ["Cl", "2a", 0.7759, 0, 0.6755], ["Cl", "4b", -0.0165, 0.2891, 0.7563], ["Cl", "4b", 0.2757, 0.3203, 0.1521]], "relaxed_in": "r²SCAN+rVV10", "before_relaxation": {"source": "a calculated one from the Alexandria database", "space_group": "Cm", "cell": {"a": 12.407, "b": 8.929, "c": 7.018, "beta": 110.85}, "sites": [["Na", "2a", 0, 0, 0], ["Na", "4b", 0.1255, 0.2692, 0.5451], ["Te", "2a", 0.6306, 0, 0.0533], ["Cl", "2a", 0.0687, 0, 0.401], ["Cl", "2a", 0.5026, 0, 0.265], ["Cl", "2a", 0.7549, 0, 0.8102], ["Cl", "4b", 0.0048, 0.2818, 0.8161], ["Cl", "4b", 0.2542, 0.3035, 0.2741]]}}, "values": {"formation_energy_eV_per_atom": -1.465, "energy_above_hull_meV_per_atom": 72, "cohesive_energy_eV_per_atom": 2.84, "band_gap_eV": 3.13, "gap_is_direct": false, "least_direct_gap_eV": 3.2, "density_g_per_cm3": 2.46, "volume_Å3_per_atom": 27.26, "magnetic_order": "none", "formation_energy_with_spin_orbit_eV_per_atom": -1.459, "band_gap_with_spin_orbit_eV": 2.84, "least_direct_gap_with_spin_orbit_eV": 2.91, "dimensions_of_bonding": 3, "is_polar": true, "nearest_neighbours_Å": {"Te–Cl": 2.43, "Na–Cl": 2.58}, "neighbours": {"Na1": "6 Cl (2 at 2.63 to 2.73 and 4 at 3.12 to 3.19 Å, the nearest two 152° apart)", "Na2": "5 Cl at 2.58 to 2.86 Å", "Te": "6 Cl at 2.43 to 2.68 Å [TeCl₆ octahedron, uneven bonds, angles 85 to 101°]", "Cl1": "3 Na (2 at 2.58 and 1 at 2.63 Å)", "Cl2": "1 Te at 2.43 Å", "Cl3": "1 Te at 2.68 Å and 3 Na (2 at 2.70 and 1 at 2.73 Å)", "Cl4": "1 Te at 2.65 Å and 3 Na (1 at 2.85, 1 at 2.86 and 1 at 3.19 Å)", "Cl5": "1 Te at 2.50 Å and 2 Na at 2.79 and 3.12 Å"}, "lowest_mixture_of_other_formulas": [{"formula": "NaCl", "space_group": "Fm-3m", "share_of_atoms": 0.545, "formation_energy_eV_per_atom": -2.147, "structure_is_from": "the Materials Project"}, {"formula": "TeCl4", "space_group": "C2/c", "share_of_atoms": 0.455, "formation_energy_eV_per_atom": -0.803, "structure_is_from": "the Materials Project"}], "energy_above_that_mixture_meV_per_atom": 72}, "notes_on_the_results": {"notes": ["The crystal's relaxation moved far from the starting structure.", "Through its 6 Cl, Na1 shares a face with 1 Te, edges with 2 Na, and corners with 6 Na (Na–Cl–Na 97 to 138°) and 2 Te. Through its 5 Cl, Na2 shares edges with 1 Na and 1 Te, and corners with 7 Na (Na–Cl–Na 97 to 138°) and 2 Te. Through its 6 Cl, Te shares a face with 1 Na, edges with 2 Na, and corners with 6 Na.", "Another structure of this formula, one from Alexandria in space group Cm too, lies 2 meV per atom above the crystal, which counts as a tie, and its volume is about 3% smaller.", "No moments survive from a start with parallel spins.", "The band gap is indirect, from the zone-boundary point k = (1, 0, 0) to the zone-boundary point k = (0, 0, 0.5). The least direct gap lies at the zone-boundary point k = (0, 0, 0.5). Here k is in the reciprocal axes of the conventional cell."], "on_the_method": {"known_error": "On compounds with a large volume per atom in our tests, it missed measured formation enthalpies by 0.06 eV per atom and volumes by 1.7% on average. Its competing phases and elements may have used any of our builds. Put on one zero, their energies agreed within 0.13 meV per atom in nine of ten, but about one magnetic run in fifty ended in another state."}}, "run_times": {"relaxation_and_ground_state": ["The learned potential PET-MAD, first guess at the structure, which DFT may not use (11 atoms): 12 s on 4 vCPUs (AMD EPYC).", "r²SCAN+rVV10 single point, 2 runs (11 atoms): 4 s (24 k-points) and 25 s (30 k-points, spin-polarised) on 4 vCPUs.", "r²SCAN+rVV10 single point (11 atoms, 147 k-points): 9 s on 16 vCPUs (Intel Xeon).", "r²SCAN+rVV10 relaxation, 2 runs (11 atoms): 6 s (36 k-points, 2 steps) and 18 s (30 k-points, 15 steps) on 16 vCPUs (Intel Xeon).", "r²SCAN+rVV10 single point with band energies, 2 runs (11 atoms, 36 k-points): 14 s (bands at 35 k-points) and 15 s (bands at 88 k-points) on 16 vCPUs (Intel Xeon).", "r²SCAN+rVV10+SOC single point with band energies, 2 runs (11 atoms, 24 k-points): 18 s (bands at 11 k-points) and 20 s (with a search for the band edges over many further k-points) on 16 vCPUs (Intel Xeon).", "Together these used 29 vCPU-minutes."]}}